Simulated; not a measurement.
{"formula": "MnHBr4", "space_group": "P-1", "property": "relaxed structure and formation energy", "method": {"name": "r²SCAN+U+rVV10 (U = 1.7 eV on Mn)", "program": "our DFT code", "known_error": "On molecular and organic crystals with hydrogen in our tests, none with a Hubbard U, it put 14 formation energies 0.1 eV per atom below their measured enthalpies, and made volumes 5% too small, on average. Its competing phases and elements may have used any of our builds. Put on one zero, their energies agreed within 0.13 meV per atom in nine of ten, but about one magnetic run in fifty ended in another state."}, "notes": ["A learned potential took the relaxation's first steps, and DFT finished it. No distortion of lower symmetry was looked for, except any that an order of spins or orbitals brings, so the crystal may be unstable against one.", "The hull is built from a list of measured and predicted phases of these elements, in the same method. Most of those were relaxed by a learned potential and then loosely by DFT, which in a few left the potential's cell as it was.", "The energies of the metals with a U, and of O₂, F₂ and Cl₂, each have a shift that is fitted to measured formation enthalpies.", "A label such as Br1 counts that element's sites, in the structure's order.", "The formation energy is relative to Mn's fitted energy, H₂ molecules and solid Br₂.", "Our list of phases has no other structure of this formula, so none was compared.", "In our tests on five chlorides and bromides, the gap in r²SCAN with a U was up to 1.5 eV too narrow.", "r²SCAN+U+rVV10 can choose the wrong magnetic order, or give one to a crystal that really has none."], "caution": "Some of these results are doubtful; see the notes after them.", "structure": {"cell": {"a": 6.1, "b": 6.407, "c": 7.791, "alpha": 86.12, "beta": 86.53, "gamma": 87.37}, "sites": [["Mn", "2i", 0.0108, 0.2561, 0.377], ["H", "2i", 0.4524, 0.7819, 0.8556], ["Br", "2i", 0.2324, 0.4321, 0.63], ["Br", "2i", 0.2361, 0.9219, 0.3905], ["Br", "2i", 0.2491, 0.9183, 0.8743], ["Br", "2i", 0.2534, 0.4033, 0.1465]], "relaxed_in": "r²SCAN+U+rVV10 (U = 1.7 eV on Mn)", "before_relaxation": {"source": "a calculated one from the Alexandria database", "space_group": "C2/c", "cell": {"a": 6.254, "b": 18.564, "c": 6.458, "beta": 96.08}, "sites": [["Mn", "4e", 0, 0.0556, 0.25], ["H", "4e", 0, 0.6464, 0.25], ["Br", "8f", 0.2248, 0.0491, 0.5815], ["Br", "8f", 0.2473, 0.1529, 0.1191]]}}, "values": {"formation_energy_eV_per_atom": -0.656, "energy_above_hull_meV_per_atom": 62, "band_gap_eV": 0.59, "gap_is_direct": false, "least_direct_gap_eV": 0.76, "density_g_per_cm3": 4.12, "volume_Å3_per_atom": 25.25, "magnetic_order": "antiferromagnetic", "kind_of_order_is_decided_in_this_method": true, "net_moment_μB_per_formula_unit": 0.0, "dimensions_of_bonding": 1, "is_polar": false, "nearest_neighbours_Å": {"H–Br": 1.49, "Mn–Br": 2.42}, "neighbours": {"Mn": "6 Br at 2.42 to 2.90 Å [MnBr₆ octahedron, uneven bonds, angles 85 to 94°]", "H": "1 Br at 1.49 Å, facing 1 Br at 2.11 Å (Br–H···Br 174°)", "Br1": "2 Mn at 2.43 and 2.78 Å (92° apart)", "Br2": "2 Mn at 2.49 and 2.53 Å (95° apart)", "Br3": "1 H at 1.49 Å and 1 Mn at 2.90 Å", "Br4": "1 H at 2.11 Å (bonded to another atom) and 1 Mn at 2.42 Å"}, "shortest_distances_of_other_pairs_Å": {"Mn–Mn": 3.69}, "lowest_mixture_of_other_formulas": [{"formula": "MnBr2", "space_group": "P-3m1", "share_of_atoms": 0.5, "formation_energy_eV_per_atom": -1.259, "structure_is_from": "the Materials Project"}, {"formula": "HBr", "space_group": "Cmc2_1", "share_of_atoms": 0.333, "formation_energy_eV_per_atom": -0.264, "structure_is_from": "the Materials Project"}, {"formula": "Br2", "share_of_atoms": 0.167}], "energy_above_that_mixture_meV_per_atom": 62}, "repeats": [{"of": "relaxation and ground state", "report": ["VASP relaxed MnHBr₄ again in r²SCAN+U+rVV10, from our DFT code's structure and magnetic order, with VASP's own PAW files. Our DFT code's values are in brackets.", "It has space group P-1, with a = 6.100 Å (6.100 Å), b = 6.400 Å (6.407 Å), c = 7.804 Å (7.791 Å), α = 86.15° (86.12°), β = 86.63° (86.53°), γ = 87.29° (87.37°), and no atom shifted by more than 0.015 Å within the cell.", "Formation energy: −0.666 eV per atom (−0.656).", "Volume: 25.27 Å³ per atom (25.25).", "Gap: 0.69 eV (0.59).", "Largest site moment: 3.92 μB (3.95).", "VASP's U acts within its atomic spheres, on other orbitals than our DFT code's, so the codes differ more than they would without a U. VASP's fitted energy for Mn was matched to our DFT code's results, so the formation energies agree partly by construction.", "The repeat ended in the magnetic order that it was started in.", "VASP can't search for the lowest filling of the d orbitals, so it was started from the one that our DFT code found, and kept that. Started from free atoms instead, it finds the same filling."], "run_times": {"this_calculation": ["The learned potential PET-OMat, finite-difference Hessian to precondition DFT's relaxation (48 atoms): 20 s on 4 vCPUs (AMD EPYC)."]}}], "notes_on_the_results": {"notes": ["The crystal's relaxation began in space group C2/c with 12 atoms in the primitive cell, and didn't keep that symmetry.", "Through its 6 Br, Mn shares edges with 2 Mn.", "The strongest bonds, judged by their lengths, form chains, and the shortest contact between those is H–Br at 2.11 Å. Between atoms other than H it is Br–Br at 3.59 Å.", "Against the structure on which the magnetic orders were first compared, the lowest one's relaxation strains the crystal by up to 19.3% and shifts atoms by up to 1.10 Å.", "Occupations of the d shells' natural orbitals, out of 1 for each spin, with U = 1.7 eV on Mn: Mn, majority 1.00 × 3, 0.99, 0.72 and minority 0.24, 0.13, 0.06, 0.05, 0.04.", "The electrons with a U may settle in several states, and this is the lowest that a search found in this cell.", "The band gap is indirect, from the zone-boundary point k = (0, 0.5, 0) to the zone-boundary point k = (0.5, 0.5, 0). The least direct gap lies at a point near k = (0.23, 0.3, −0.08). Here k is in the reciprocal axes of the conventional cell."]}, "run_times": {"relaxation_and_ground_state": ["The learned potential PET-OMat, first guess at the structure, which DFT may not use (12 atoms): 6 s on 4 vCPUs (AMD EPYC).", "Our DFT code, r²SCAN+U+rVV10 single point, 2 runs (12 atoms, 36 k-points, spin-polarised): 24 to 27 s each on 4 vCPUs (Intel Xeon).", "Our DFT code, r²SCAN+U+rVV10 single point, 58 runs (spin-polarised): from 6 s (12 atoms, 48 k-points, light settings) to 83 s (48 atoms, 24 k-points, light settings) on 16 vCPUs, summing to 18 min.", "Our DFT code, r²SCAN+U+rVV10 search for the lowest filling of the orbitals, 2 runs (12 atoms, spin-polarised, light settings): 24 s (8 k-points) and 32 s (12 k-points) on 4 vCPUs (Intel Xeon).", "Our DFT code, r²SCAN+U+rVV10 search for the lowest filling of the orbitals (48 atoms, 2 k-points, spin-polarised, light settings): 45 s on 16 vCPUs (Intel Xeon).", "Our DFT code, r²SCAN+U+rVV10 relaxation, 25 runs (spin-polarised): from 15 s (12 atoms, 140 k-points, 2 steps) to 10 min (48 atoms, 84 k-points, 5 steps) on 16 vCPUs, summing to 43 min.", "Our DFT code, r²SCAN+U+rVV10 single point with band energies, 2 runs (12 atoms, 140 k-points, spin-polarised): 48 s (bands at 67 k-points) and 53 s (bands at 235 k-points) on 16 vCPUs (Intel Xeon).", "Together these used 17 vCPU-hours."]}}